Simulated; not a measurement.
{"formula": "ScMnRh2", "space_group": "P4/mmm", "property": "magnetic ground state among collinear orders", "method": {"name": "r²SCAN", "program": "dft", "known_error": "On metals of V to Ni other than oxides and halides in our tests, it told rightly whether a magnet has a net moment or is an antiferromagnet in 82 of 96, made strong magnets' net moments 14% too large on average, and gave moments to 13 of 22 that have no magnetic order. Its competing phases and elements may have used any of our builds. Put on one zero, their energies agreed within 0.13 meV per atom in nine of ten, but about one magnetic run in fifty ended in another state."}, "notes": ["The moments are spins alone, and a site's is that within a sphere whose radius is about 0.4 of its atom's shortest bond.", "The polarisation is averaged over about 0.1 eV.", "Moments that are too large can reverse the polarisation's sign, as they do in iron.", "In our tests r²SCAN made most magnetic metals' net moments too large, a few by over half. A weak moment can be several times too large, and even a large one may not be real."], "caution": "Some of these results are doubtful; see the notes after them.", "structure": {"cell": {"a": 3.147, "c": 6.172}, "sites": [["Sc", "1a", 0, 0, 0], ["Mn", "1b", 0, 0, 0.5], ["Rh", "2h", 0.5, 0.5, 0.2583]], "relaxed_in": "r²SCAN", "starting_structure": "a calculated one from the Alexandria database"}, "values": {"magnetic_order": "ferromagnetic", "kind_of_order_is_decided_in_this_method": false, "net_moment_μB_per_formula_unit": 4.6, "magnetisation_T": 0.88, "site_moments_μB": {"Sc": -0.09, "Mn": 4.01, "Rh": 0.37}, "spin_polarisation_at_fermi_level_percent": 4, "list_of_orders": [{"order": "parallel spins", "energy_meV_per_magnetic_atom": 0}, {"order": "spins opposed in half of the Mn–Mn pairs at 3.15 Å, half at 4.45 Å and all at 6.17 Å", "energy_meV_per_magnetic_atom": 2.0}, {"order": "spins opposed in half of the Mn–Mn pairs at 3.15 Å, half at 4.45 Å and none at 6.17 Å", "energy_meV_per_magnetic_atom": 20}, {"order": "spins opposed in none of the Mn–Mn pairs at 3.15 Å, none at 4.45 Å and all at 6.17 Å", "energy_meV_per_magnetic_atom": 31}, {"order": "spins opposed in all of the Mn–Mn pairs at 3.15 Å, none at 4.45 Å and all at 6.17 Å", "energy_meV_per_magnetic_atom": 61}]}, "ground_state": {"method": "r²SCAN", "program": "dft", "energy_above_hull_meV_per_atom": 43}, "notes_on_the_results": {"notes": ["By their coarse meshes of k-points, the list's energies can be several meV off.", "The crystal lies 43 meV per atom above another structure of this formula, one from OQMD in space group P4/mmm too but with its atoms arranged differently.", "The magnetic order is undecided, since the lowest states are too close to rank with confidence. One of them has opposed spins and no net moment, and the values are for another.", "This is the lowest state found from nine collinear starts. The list's distances and energies, per Mn, are from rougher runs with fewer k-points, on the structure relaxed from parallel spins. With the two compared states relaxed and with the full k-points, the best other state lies 1.1 meV per Mn higher. The best other state turns over less often than the simplest orders do, as with two layers up and two down, or unevenly, as with one spin in four. Against parallel spins, the lowest of the simplest lies at +22 meV per Mn with the full k-points. The list leaves out further states, from +47 up.", "By our own fit to the orders' energies, the couplings compete. So a non-collinear order, which this search leaves out, may be lower."]}}